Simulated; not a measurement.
{"formula": "KTl2InCl6", "space_group": "R-3", "property": "relaxed structure and formation energy", "method": {"name": "r²SCAN+rVV10", "program": "our DFT code"}, "notes": ["The values with spin–orbit coupling rest on a further run, with no atom moved. All the others leave it out. In our tests on six compounds, our DFT code and VASP differed by 0.01 eV per atom on average in the coupling's effect on the formation energy.", "The hull is built from a list of measured and predicted phases of these elements, in the same method. Most of those were relaxed by a learned potential and then loosely by DFT, which in a few left the potential's cell as it was.", "Without spin–orbit coupling, which lowers free atoms of Tl, Pb, Bi and Po, the cohesive energy is too high.", "The formation energy is relative to bcc K, hcp Tl, fcc In and Cl₂ molecules.", "Our list of phases has no other structure of this formula, so none was compared.", "Without spin–orbit coupling, the gap in r²SCAN+rVV10 of a halide of Tl or Pb is typically about 10% too narrow."], "values": {"formation_energy_eV_per_atom": -1.547, "energy_above_hull_meV_per_atom": 30, "cohesive_energy_eV_per_atom": 3.16, "band_gap_eV": 4.09, "gap_is_direct": false, "least_direct_gap_eV": 4.32, "density_g_per_cm3": 4.32, "volume_Å3_per_atom": 29.79, "magnetic_order": "none", "formation_energy_with_spin_orbit_eV_per_atom": -1.509, "band_gap_with_spin_orbit_eV": 4.09, "least_direct_gap_with_spin_orbit_eV": 4.14, "dimensions_of_bonding": 3, "is_polar": false, "nearest_neighbours_Å": {"In–Cl": 2.52, "K–Cl": 3.02, "Tl–Cl": 3.21}, "neighbours": {"K": "6 Cl at 3.02 Å [KCl₆ octahedron, angles 78 to 102°]", "Tl": "6 Cl (3 at 3.21 and 3 at 3.27 Å)", "In": "6 Cl at 2.52 Å [InCl₆ octahedron]", "Cl": "1 In at 2.52 Å, 1 K at 3.02 Å and 2 Tl at 3.21 and 3.27 Å"}, "lowest_mixture_of_other_formulas": [{"formula": "Tl3InCl6", "space_group": "P4_2/m", "share_of_atoms": 0.667, "formation_energy_eV_per_atom": -1.358, "structure_is_by_analogy": true}, {"formula": "K3InCl6", "space_group": "P2_1/c", "share_of_atoms": 0.333, "formation_energy_eV_per_atom": -2.017, "structure_is_from": "the Materials Project"}], "energy_above_that_mixture_meV_per_atom": 30}, "structure": {"cell": {"a": 7.842, "c": 16.782}, "sites": [["K", "3a", 0, 0, 0], ["Tl", "6c", 0, 0, 0.2615], ["In", "3b", 0, 0, 0.5], ["Cl", "18f", 0.048, 0.2824, 0.5872]], "relaxed_in": "r²SCAN+rVV10", "before_relaxation": {"source": "a calculated one from the Alexandria database", "space_group": "R3", "cell": {"a": 7.746, "c": 19.041}, "sites": [["K", "3a", 0, 0, 0], ["Tl", "3a", 0, 0, 0.2193], ["Tl", "3a", 0, 0, 0.7228], ["In", "3a", 0, 0, 0.5066], ["Cl", "9b", 0.0426, 0.7603, 0.5894], ["Cl", "9b", 0.0932, 0.3645, 0.1009]]}}, "notes_on_the_results": {"notes": ["DFT reaches this structure both by itself and after a learned potential has taken the relaxation's first steps. No distortion of lower symmetry was looked for, except any that an order of spins or orbitals brings, so the crystal may be unstable against one.", "The crystal's relaxation began in space group R3 with 10 atoms in the primitive cell, and ended within 0.03 Å of the higher symmetry of space group R-3.", "Through its 6 Cl, Tl shares a face with 1 In, edges with 3 Tl, and corners with 3 In. Through its 6 Cl, In shares faces with 2 Tl, and corners with 6 Tl. That count leaves out K.", "No moments survive from a start with parallel spins.", "The band gap is indirect, from the zone-boundary point k = (0, 0, 1.5) to Γ. The least direct gap lies at Γ. Here k is in the reciprocal axes of the conventional cell."], "on_the_method": {"known_error": "On compounds with a large volume per atom in our tests, it missed measured formation enthalpies by 0.06 eV per atom and volumes by 1.7% on average. Its competing phases and elements may have used any of our builds. Put on one zero, their energies agreed within 0.13 meV per atom in nine of ten, but about one magnetic run in fifty ended in another state."}}, "run_times": {"relaxation_and_ground_state": ["The learned potential PET-MAD, first guess at the structure, which DFT may not use (10 atoms): 19 s on 4 vCPUs (AMD EPYC).", "Our DFT code, r²SCAN+rVV10 single point, 3 runs (10 atoms): from 11 s (3×3×3 k-mesh) to 28 s (50 k-points, spin-polarised) on 4 vCPUs (Intel Xeon), summing to 58 s.", "Our DFT code, r²SCAN+rVV10 relaxation, 2 runs (10 atoms): 13 s (162 k-points, 2 steps) and 20 s (50 k-points, 7 steps) on 16 vCPUs (Intel Xeon).", "Our DFT code, r²SCAN+rVV10 relaxation, 2 runs (10 atoms): 11 s (3×3×3 k-mesh, 2 steps) and 26 s (25 k-points, 8 steps) on 4 vCPUs (Intel Xeon).", "Our DFT code, r²SCAN+rVV10 single point with band energies (10 atoms, 50 k-points, bands at 46 k-points): 12 s on 16 vCPUs (Intel Xeon).", "Our DFT code, r²SCAN+rVV10 single point with band energies (10 atoms, 50 k-points, bands at 6 k-points): 15 s on 4 vCPUs (Intel Xeon).", "Our DFT code, r²SCAN+rVV10+SOC single point with band energies (10 atoms, 3×3×3 k-mesh, bands at 10 k-points): 12 s on 16 vCPUs (Intel Xeon).", "Together these used 24 vCPU-minutes."]}}